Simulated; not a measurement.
{"formula": "Y2AgBi4", "space_group": "P-4m2", "property": "relaxed structure and formation energy", "method": {"name": "r²SCAN+rVV10", "program": "dft"}, "notes": ["A learned potential took the relaxation's first steps, and DFT finished it. No distortion of lower symmetry was looked for, except any that an order of spins or orbitals brings, so the crystal may be unstable against one.", "The values with spin–orbit coupling rest on a further run, with no atom moved. All the others leave it out.", "The hull is built from a list of measured and predicted phases of these elements, in the same method. Most of those were relaxed by a learned potential and then loosely by DFT, which in a few left the potential's cell as it was.", "In our tests the cohesive energies of 22 transition metals missed by 0.4 eV per atom on average, and a compound carries its elements' errors in proportion.", "Without spin–orbit coupling, which lowers free atoms of Tl, Pb, Bi and Po, the cohesive energy is too high.", "The states at the Fermi level are averaged over about 0.1 eV.", "A label such as Bi1 counts that element's sites, in the structure's order.", "The formation energy is relative to hcp Y (ferromagnetic in r²SCAN+rVV10, unlike the real metal; the moments lower that metal by about 40 meV per Y atom), fcc Ag and rhombohedral Bi.", "Our list of phases has no other structure of this formula, so none was compared."], "structure": {"cell": {"a": 4.522, "c": 9.725}, "sites": [["Y", "2g", 0, 0.5, 0.2377], ["Ag", "1a", 0, 0, 0], ["Bi", "1c", 0.5, 0.5, 0.5], ["Bi", "1d", 0, 0, 0.5], ["Bi", "2g", 0, 0.5, 0.833]], "relaxed_in": "r²SCAN+rVV10", "before_relaxation": {"source": "a calculated one from the Alexandria database", "space_group": "P-4m2", "cell": {"a": 4.595, "c": 9.734}, "sites": [["Y", "2g", 0, 0.5, 0.2383], ["Ag", "1a", 0, 0, 0], ["Bi", "1c", 0.5, 0.5, 0.5], ["Bi", "1d", 0, 0, 0.5], ["Bi", "2g", 0, 0.5, 0.828]]}}, "values": {"formation_energy_eV_per_atom": -0.557, "energy_above_hull_meV_per_atom": 95, "cohesive_energy_eV_per_atom": 3.71, "band_gap_eV": 0.0, "states_at_fermi_level_per_eV_per_atom": 0.44, "unenhanced_sommerfeld_coefficient_mJ_per_K2_per_mol_of_atoms": 1.05, "density_g_per_cm3": 9.37, "volume_Å3_per_atom": 28.41, "magnetic_order": "none", "formation_energy_with_spin_orbit_eV_per_atom": -0.551, "band_gap_with_spin_orbit_eV": 0.0, "states_at_fermi_level_with_spin_orbit_per_eV_per_atom": 0.42, "dimensions_of_bonding": 3, "is_polar": false, "nearest_neighbours_Å": {"Ag–Bi": 2.78, "Bi–Bi": 3.2, "Y–Ag": 3.23}, "neighbours": {"Y": "2 Ag at 3.23 Å and 8 Bi (4 at 3.27 and 4 at 3.41 Å) [1 more Bi at 3.94 Å]", "Ag": "4 Bi at 2.78 Å and 4 Y at 3.23 Å", "Bi1": "4 Bi at 3.20 Å and 4 Y at 3.41 Å", "Bi2": "4 Bi at 3.20 Å and 4 Y at 3.41 Å", "Bi3": "2 Ag at 2.78 Å (109° apart) and 4 Y at 3.27 Å"}, "lowest_mixture_of_other_formulas": [{"formula": "YBi", "space_group": "Fm-3m", "share_of_atoms": 0.571, "formation_energy_eV_per_atom": -1.141, "structure_is_from": "the Materials Project"}, {"formula": "Bi", "share_of_atoms": 0.286}, {"formula": "Ag", "share_of_atoms": 0.143}], "energy_above_that_mixture_meV_per_atom": 95}, "notes_on_the_results": {"notes": ["No lower state came from starting with parallel spins."], "on_the_method": {"known_error": "On compounds with a large volume per atom in our tests, it missed measured formation enthalpies by 0.06 eV per atom and volumes by 1.7% on average. Its competing phases and elements may have used any of our builds. Put on one zero, their energies agreed within 0.13 meV per atom in nine of ten, but about one magnetic run in fifty ended in another state."}}, "run_times": {"relaxation_and_ground_state": ["The learned potential PET-MAD, first guess at the structure, which DFT may not use (7 atoms): 13 s on 4 vCPUs (AMD EPYC).", "r²SCAN+rVV10 single point, 5 runs (7 atoms): from 7 s (192 k-points, light settings) to 15 s (192 k-points, spin-polarised, light settings) on 4 vCPUs (AMD EPYC), summing to 63 s.", "r²SCAN+rVV10 relaxation, 2 runs (7 atoms): 15 s (432 k-points, 4 steps) and 23 s (192 k-points, 5 steps) on 16 vCPUs.", "r²SCAN+rVV10 single point with band energies (7 atoms, 216 k-points, bands at 115 k-points): 11 s on 16 vCPUs (AMD EPYC).", "r²SCAN+rVV10 single point with density of states (7 atoms, 147 k-points, 1,176-point k-mesh for the density of states): 16 s on 16 vCPUs (Intel Xeon).", "r²SCAN+rVV10+SOC single point with density of states (7 atoms, 147 k-points, 1,176-point k-mesh for the density of states): 28 s on 16 vCPUs (AMD EPYC).", "Together these used 30 vCPU-minutes."]}}